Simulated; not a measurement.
{"formula": "SrCaHf2O6", "space_group": "Pmc2_1", "property": "Bader charges", "method": {"name": "r²SCAN, with Bader's analysis of the density", "program": "our DFT code", "known_error": "In our tests on over 100 crystals, our DFT code's and VASP's mean charges of an element differed by 0.01 e in the median, and by about 0.3 e at most, in perchlorates, where our DFT code's match a calculation with all the electrons."}, "notes": ["A Bader charge is not an oxidation state: in a salt it's usually smaller, and in an alloy it also counts how the atoms share the space.", "Our own script averages the atoms' charges, and gives any maximum of the density on a bond between two like atoms of a non-metal or metalloid to those atoms.", "The values leave out spin–orbit coupling.", "The remaining notes are on the crystal's structure and ground state.", "The gap in r²SCAN is typically 20 to 30% too narrow, by our tests."], "structure": {"cell": {"a": 8.074, "b": 5.661, "c": 5.77}, "sites": [["Sr", "2a", 0, 0.2396, 0], ["Ca", "2b", 0.5, 0.2573, 0.0815], ["Hf", "4c", 0.2549, 0.2489, 0.5367], ["O", "2a", 0, 0.3242, 0.5529], ["O", "2b", 0.5, 0.1512, 0.4994], ["O", "4c", 0.2118, 0.0429, 0.244], ["O", "4c", 0.3031, 0.4548, 0.8301]], "relaxed_in": "r²SCAN", "starting_structure": "a calculated one from the Alexandria database"}, "values": {"mean_charges_e": {"Sr": 1.6, "Ca": 1.61, "Hf": 2.69, "O": -1.43}, "mean_basin_volumes_Å3": {"Sr": 15.9, "Ca": 12.1, "Hf": 9.8, "O": 14.0}}, "ground_state": {"method": "r²SCAN", "program": "our DFT code", "energy_above_hull_meV_per_atom": 10, "magnetic_order": "none"}, "run_times": {"this_property": ["Our DFT code, r²SCAN single point with Bader charges (20 atoms, 150 k-points): 54 s on 4 vCPUs (AMD EPYC)."]}}